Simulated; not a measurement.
{"material": "Zr₃Au on CdZnTe₂(001)", "family": "metallic compounds on III–V and II–VI semiconductors", "design": {"semiconductor": "CdZnTe2", "face": "(001)", "contact": "Zr3Au"}, "name": "Zr₃Au on CdZnTe₂(001)", "semiconductor": "CdZnTe2", "semiconductor_face": "(001)", "contact": "Zr3Au", "contact_structure": "relaxed from COD 1510331", "contact_space_group": "Pm-3n", "spin": "none, so any magnetic order is left out", "terminating_element": null, "segregated_element": null, "method": "Periodic cells of alternating semiconductor and contact, each with two interfaces and its own orientation of the contact, which takes the strain. The learned potential PET-MAD chose each cell's endings and arrangement. Our DFT code then relaxed all but the semiconductor's middle in r²SCAN (PAW, 480 eV). A barrier joins r²SCAN's Fermi level to the bulk's HSE06 band edges through the electrostatic potential in that middle, with spin–orbit coupling in the valence edge. It and the interface energy are means of the cell's two interfaces. The interface energy is against the bulk semiconductor and the strained contact, whose strain energy is the learned potential's, at the chemical potentials given, which are in the middle of any range that is left free, and against the pure element for any added atoms. That with no reservoir has each cell at the potentials that favour it least, of those that the two crystals allow with the difference between the two mixed elements held as given. A relaxation has settled once its forces are under 0.12 eV/Å and the next step promises under 0.03 eV, or once they are under 0.35 eV/Å and two steps have gained under 0.03 eV.", "check_against_measurements": {"summary": "This method failed its comparison with measurements on such contacts. Against 47 published barriers of cleanly laid contacts on III–V crystals, nearly all pure metals and two on an antimony-covered face, it was 0.30 eV off (root mean square), and 0.19 eV too low on average. The difference between two contacts on one crystal was 0.22 eV off, which is worse than the 0.17 eV of predicting none, though the difference between two semiconductors under one metal did beat that. These compounds, the ordered alloys and interface energies are unchecked. So these values are this method's, and aren't known to be a real contact's.", "properties": {}}, "notes": ["every interface is clean and at 0 K; the search lets the outer 3 to 4 Å of each crystal mix, which for a reactive metal can take up most or all of the contact, as that may be only 11 Å thick", "the search is short and can miss the lowest arrangement, and the barriers have no image lowering or band bending", "the k-mesh is shifted to leave out the zone's centre, so states at a band's very edge aren't sampled; a negative barrier means that the Fermi level lies in the band, and its size is rough", "VASP supplied the band edges' small steps from the k-mesh to the true extrema, and the spin–orbit shift", "the two mixed elements' chemical potentials differ as the energies of formation of CdTe and ZnTe do, or as nearly as the contact allows", "CdZnTe₂ is an ordered crystal, which stands for the alloy with equal parts", "a parent compound's calculated gap is 0.2 to 0.4 eV too narrow, so this crystal's is probably narrower than the real alloy's", "the comparison with measurements above has no II–VI crystal; in a separate one, electron barriers on ZnS, ZnTe and CdTe were nearly 0.4 eV too low"], "caution": "Some of these results are doubtful; see the notes after them.", "electron_barrier_eV": 0.43, "hole_barrier_eV": 1.05, "hse06_band_gap_eV": 1.48, "interface_energy_J_per_m2": 0.02, "interface_energy_with_no_reservoir_J_per_m2": 0.56, "values_are": "means over the cells", "cells_without_a_result": 0, "barrier_standard_error_eV": 0.14, "barrier_standard_error_is": "from the 0.14 eV by which such a contact's cells usually scatter", "chemical_potentials_against_the_elements_eV": {"Cd": -0.56, "Zn": -0.56, "Te": -0.56, "Zr": -0.26, "Au": -0.77}, "cells": [{"contact_face": "(110)", "contact_strains_percent": [-0.7, -6.3], "area_angstrom2": 119.8, "formula": "Au18Cd24Te54Zn22Zr68", "electron_barrier_eV": 0.43, "hole_barrier_eV": 1.05, "interface_energy_J_per_m2": 0.02, "rough_electron_barriers_at_the_semiconductors_upper_and_lower_faces_from_the_field_in_its_middle_eV": [0.5, 0.36], "k_mesh": [4, 2, 1], "largest_force_eV_per_angstrom": 0.041, "relaxation_settled": true, "thickest_mixed_layer_angstrom": 1.9, "contact_atoms": 86, "contact_atoms_over_3.6_angstrom_from_the_semiconductors": 53, "structure_from_the_learned_potential": {"lattice_angstrom": [[8.936, 0.0, 0.0], [0.0, 13.403, 0.0], [-1.593, 0.851, 41.301]], "species": ["Au", "Au", "Au", "Au", "Au", "Au", "Zr", "Zr", "Zr", "Zr", "Zr", "Zr", "Zr", "Zr", "Zr", "Zr", "Zr", "Zr", "Zr", "Zr", "Zr", "Te", "Te", "Te", "Te", "Te", "Te", "Zr", "Cd", "Cd", "Cd", "Cd", "Cd", "Cd", "Te", "Te", "Te", "Te", "Te", "Te", "Zn", "Zn", "Zn", "Zn", "Zn", "Zn", "Te", "Te", "Te", "Te", "Te", "Te", "Cd", "Cd", "Cd", "Cd", "Cd", "Cd", "Te", "Te", "Te", "Te", "Te", "Te", "Zn", "Zn", "Zn", "Zn", "Zn", "Zn", "Te", "Te", "Te", "Te", "Te", "Te", "Cd", "Cd", "Cd", "Cd", "Cd", "Cd", "Te", "Te", "Te", "Te", "Te", "Te", "Zn", "Zn", "Zn", "Zn", "Zn", "Zn", "Te", "Te", "Te", "Te", "Te", "Te", "Cd", "Cd", "Cd", "Cd", "Cd", "Cd", "Te", "Te", "Te", "Te", "Te", "Te", "Zn", "Zn", "Zr", "Zr", "Zr", "Te", "Te", "Zr", "Te", "Zn", "Te", "Te", "Zr", "Zn", "Te", "Zr", "Zr", "Zr", "Zr", "Zr", "Zr", "Zr", "Zr", "Zr", "Zr", "Zr", "Au", "Au", "Au", "Au", "Au", "Au", "Zr", "Zr", "Zr", "Zr", "Zr", "Zr", "Zr", "Zr", "Zr", "Zr", "Zr", "Zr", "Zr", "Zr", "Zr", "Zr", "Zr", "Zr", "Au", "Au", "Au", "Au", "Au", "Au", "Zr", "Zr", "Zr", "Zr", "Zr", "Zr", "Zr", "Zr", "Zr", "Zr", "Zr", "Zr", "Zr", "Zr", "Zr", "Zr", "Zr", "Zr"], "cartesian_positions_angstrom": [[1.682, 6.292, -17.013], [3.312, 10.842, -16.907], [6.147, 6.375, -16.687], [7.742, 10.73, -16.596], [0.274, 1.822, -16.513], [4.773, 1.832, -16.494], [8.417, 8.044, -15.863], [8.646, 4.822, -15.567], [2.479, 3.46, -15.621], [5.314, 9.241, -15.641], [2.619, 0.13, -15.487], [5.425, 12.364, -15.368], [8.599, 12.696, -14.716], [5.406, 4.3, -14.754], [3.184, 6.653, -14.81], [6.996, 1.886, -14.547], [1.856, 10.158, -14.596], [6.568, 6.95, -13.823], [0.92, 2.41, -13.479], [7.221, 9.874, -13.429], [4.195, 1.436, -13.254], [0.624, 7.637, -13.283], [4.236, 8.64, -12.97], [7.754, 4.451, -12.818], [3.195, 4.34, -12.841], [1.812, 13.173, -12.662], [6.541, 12.9, -12.685], [4.086, 11.424, -12.563], [0.87, 10.509, -11.82], [6.549, 2.233, -11.308], [6.96, 7.783, -10.926], [2.34, 6.577, -10.908], [2.258, 2.187, -10.734], [6.589, 10.625, -10.551], [4.07, 11.191, -9.454], [8.769, 2.222, -9.372], [4.661, 6.72, -9.366], [4.574, 2.225, -9.243], [0.069, 6.693, -9.258], [8.966, 11.17, -9.189], [0.005, 0.048, -7.806], [8.918, 4.435, -7.829], [8.962, 8.922, -7.773], [4.469, 13.31, -7.852], [4.485, 4.538, -7.816], [4.435, 8.952, -7.882], [6.702, 0.0, -6.376], [6.702, 4.468, -6.376], [6.702, 8.936, -6.376], [2.234, 13.403, -6.376], [2.234, 4.468, -6.376], [2.234, 8.936, -6.376], [6.702, 11.169, -4.653], [6.702, 2.234, -4.653], [6.702, 6.702, -4.653], [2.234, 11.169, -4.653], [2.234, 2.234, -4.653], [2.234, 6.702, -4.653], [0.0, 11.169, -2.929], [8.936, 2.234, -2.929], [0.0, 6.702, -2.929], [4.468, 11.169, -2.929], [4.468, 2.234, -2.929], [4.468, 6.702, -2.929], [0.0, 0.0, -1.464], [8.936, 4.468, -1.464], [8.936, 8.936, -1.464], [4.468, 13.403, -1.464], [4.468, 4.468, -1.464], [4.468, 8.936, -1.464], [6.702, 0.0, 0.0], [6.702, 4.468, 0.0], [6.702, 8.936, 0.0], [2.234, 13.403, 0.0], [2.234, 4.468, 0.0], [2.234, 8.936, 0.0], [6.702, 11.169, 1.724], [6.702, 2.234, 1.724], [6.702, 6.702, 1.724], [2.234, 11.169, 1.724], [2.234, 2.234, 1.724], [2.234, 6.702, 1.724], [0.0, 11.169, 3.447], [8.936, 2.234, 3.447], [0.0, 6.702, 3.447], [4.468, 11.169, 3.447], [4.468, 2.234, 3.447], [4.468, 6.702, 3.447], [0.0, 0.0, 4.912], [8.936, 4.468, 4.912], [8.936, 8.936, 4.912], [4.468, 13.403, 4.912], [4.468, 4.468, 4.912], [4.468, 8.936, 4.912], [6.702, 0.0, 6.376], [6.702, 4.468, 6.376], [6.702, 8.936, 6.376], [2.234, 13.403, 6.376], [2.234, 4.468, 6.376], [2.234, 8.936, 6.376], [6.63, 11.148, 8.05], [6.576, 2.244, 8.056], [6.556, 6.706, 8.172], [2.286, 11.211, 8.149], [2.244, 2.233, 8.05], [2.317, 6.697, 8.107], [-0.052, 1.944, 9.645], [4.533, 11.324, 9.855], [0.047, 6.72, 9.822], [-0.032, 10.92, 9.823], [4.393, 2.316, 9.872], [4.403, 6.576, 10.124], [-0.242, 4.3, 10.537], [7.424, 12.999, 10.63], [4.71, 13.498, 11.73], [3.904, 4.368, 12.01], [1.426, 7.193, 12.561], [1.936, 13.158, 12.414], [6.694, 4.562, 12.612], [0.669, 10.485, 12.679], [3.344, 9.386, 12.699], [7.28, 0.848, 12.705], [1.266, 4.048, 12.887], [7.618, 8.322, 12.951], [4.779, 6.821, 13.224], [5.369, 2.302, 13.287], [6.4, 11.757, 13.619], [2.828, 1.758, 14.351], [8.255, 6.005, 14.623], [3.49, 11.824, 14.543], [0.107, 12.983, 14.712], [8.36, 2.623, 14.542], [5.45, 9.197, 14.827], [2.549, 5.444, 15.132], [2.303, 8.574, 15.379], [5.293, 4.147, 15.382], [5.878, 0.737, 15.424], [8.446, 9.908, 15.431], [4.671, 7.035, 16.466], [6.117, 11.56, 16.754], [1.647, 11.559, 16.682], [9.183, 7.19, 16.847], [3.145, 2.8, 16.8], [7.482, 2.789, 16.999], [0.915, 4.392, 17.459], [3.841, 13.414, 17.374], [6.961, 8.79, 17.557], [0.842, 1.046, 17.271], [3.906, 9.953, 17.46], [6.785, 5.488, 17.579], [8.361, 11.642, 18.507], [2.512, 7.182, 18.507], [5.28, 2.651, 18.686], [6.87, 0.47, 18.642], [0.98, 9.428, 18.595], [3.863, 4.917, 18.643], [8.39, 3.284, 19.687], [2.428, 12.265, 19.558], [5.388, 7.721, 19.553], [2.314, 2.086, 19.625], [5.374, 11.081, 19.578], [8.355, 6.561, 19.627], [0.164, 0.461, 20.621], [3.175, 9.433, 20.573], [6.094, 4.892, 20.608], [4.63, 0.466, 20.619], [7.628, 9.405, 20.559], [1.656, 4.925, 20.61], [6.852, 2.121, 21.69], [0.944, 11.098, 21.533], [3.876, 6.59, 21.583], [6.88, 12.199, 21.621], [0.927, 7.732, 21.522], [3.876, 3.251, 21.694], [5.373, 9.413, 22.523], [8.287, 4.873, 22.65], [2.466, 0.512, 22.673], [3.987, 11.692, 22.653], [6.761, 7.121, 22.579], [0.908, 2.672, 22.687], [5.396, 1.013, 23.774], [8.409, 9.964, 23.534], [2.355, 5.478, 23.634], [8.389, 13.298, 23.702], [2.421, 8.823, 23.562], [5.372, 4.387, 23.739]]}, "structure_relaxed_in_r2scan": {"lattice_angstrom": [[8.936, 0.0, 0.0], [0.0, 13.403, 0.0], [-1.617, 0.876, 41.339]], "species": ["Au", "Au", "Au", "Au", "Au", "Au", "Zr", "Zr", "Zr", "Zr", "Zr", "Zr", "Zr", "Zr", "Zr", "Zr", "Zr", "Zr", "Zr", "Zr", "Zr", "Te", "Te", "Te", "Te", "Te", "Te", "Zr", "Cd", "Cd", "Cd", "Cd", "Cd", "Cd", "Te", "Te", "Te", "Te", "Te", "Te", "Zn", "Zn", "Zn", "Zn", "Zn", "Zn", "Te", "Te", "Te", "Te", "Te", "Te", "Cd", "Cd", "Cd", "Cd", "Cd", "Cd", "Te", "Te", "Te", "Te", "Te", "Te", "Zn", "Zn", "Zn", "Zn", "Zn", "Zn", "Te", "Te", "Te", "Te", "Te", "Te", "Cd", "Cd", "Cd", "Cd", "Cd", "Cd", "Te", "Te", "Te", "Te", "Te", "Te", "Zn", "Zn", "Zn", "Zn", "Zn", "Zn", "Te", "Te", "Te", "Te", "Te", "Te", "Cd", "Cd", "Cd", "Cd", "Cd", "Cd", "Te", "Te", "Te", "Te", "Te", "Te", "Zn", "Zn", "Zr", "Zr", "Zr", "Te", "Te", "Zr", "Te", "Zn", "Te", "Te", "Zr", "Zn", "Te", "Zr", "Zr", "Zr", "Zr", "Zr", "Zr", "Zr", "Zr", "Zr", "Zr", "Zr", "Au", "Au", "Au", "Au", "Au", "Au", "Zr", "Zr", "Zr", "Zr", "Zr", "Zr", "Zr", "Zr", "Zr", "Zr", "Zr", "Zr", "Zr", "Zr", "Zr", "Zr", "Zr", "Zr", "Au", "Au", "Au", "Au", "Au", "Au", "Zr", "Zr", "Zr", "Zr", "Zr", "Zr", "Zr", "Zr", "Zr", "Zr", "Zr", "Zr", "Zr", "Zr", "Zr", "Zr", "Zr", "Zr"], "cartesian_positions_angstrom": [[1.706, 6.301, -17.006], [3.305, 10.846, -16.908], [6.143, 6.346, -16.741], [7.728, 10.73, -16.66], [0.272, 1.812, -16.585], [4.75, 1.827, -16.565], [8.4, 8.029, -15.9], [8.668, 4.825, -15.527], [2.478, 3.416, -15.663], [5.351, 9.185, -15.683], [2.615, 0.148, -15.588], [5.402, 12.298, -15.387], [8.6, 12.7, -14.784], [5.391, 4.218, -14.668], [3.361, 6.529, -14.82], [6.966, 1.879, -14.634], [1.879, 10.171, -14.558], [6.578, 6.857, -13.924], [0.908, 2.218, -13.578], [7.155, 9.912, -13.485], [4.129, 1.397, -13.331], [0.706, 7.516, -13.4], [4.279, 8.578, -13.0], [7.828, 4.369, -12.789], [3.091, 4.277, -12.856], [1.837, 12.929, -12.818], [6.526, 12.976, -12.719], [4.172, 11.346, -12.575], [0.816, 10.319, -11.764], [6.362, 2.326, -11.392], [7.083, 7.842, -11.067], [2.359, 6.522, -10.92], [2.199, 2.007, -10.821], [6.623, 10.653, -10.575], [4.087, 11.211, -9.448], [8.721, 2.214, -9.412], [4.712, 6.738, -9.398], [4.487, 2.244, -9.25], [0.071, 6.684, -9.268], [8.981, 11.194, -9.153], [0.002, 0.095, -7.813], [8.924, 4.401, -7.854], [8.958, 8.915, -7.788], [4.476, 13.334, -7.864], [4.474, 4.583, -7.836], [4.433, 8.948, -7.912], [6.702, 0.0, -6.376], [6.702, 4.468, -6.376], [6.702, 8.936, -6.376], [2.234, 13.403, -6.376], [2.234, 4.468, -6.376], [2.234, 8.936, -6.376], [6.702, 11.169, -4.653], [6.702, 2.234, -4.653], [6.702, 6.702, -4.653], [2.234, 11.169, -4.653], [2.234, 2.234, -4.653], [2.234, 6.702, -4.653], [0.0, 11.169, -2.929], [8.936, 2.234, -2.929], [0.0, 6.702, -2.929], [4.468, 11.169, -2.929], [4.468, 2.234, -2.929], [4.468, 6.702, -2.929], [0.0, 0.0, -1.464], [8.936, 4.468, -1.464], [8.936, 8.936, -1.464], [4.468, 13.403, -1.464], [4.468, 4.468, -1.464], [4.468, 8.936, -1.464], [6.702, 0.0, 0.0], [6.702, 4.468, 0.0], [6.702, 8.936, 0.0], [2.234, 13.403, 0.0], [2.234, 4.468, 0.0], [2.234, 8.936, 0.0], [6.702, 11.169, 1.724], [6.702, 2.234, 1.724], [6.702, 6.702, 1.724], [2.234, 11.169, 1.724], [2.234, 2.234, 1.724], [2.234, 6.702, 1.724], [0.0, 11.169, 3.447], [8.936, 2.234, 3.447], [0.0, 6.702, 3.447], [4.468, 11.169, 3.447], [4.468, 2.234, 3.447], [4.468, 6.702, 3.447], [0.0, 0.0, 4.912], [8.936, 4.468, 4.912], [8.936, 8.936, 4.912], [4.468, 13.403, 4.912], [4.468, 4.468, 4.912], [4.468, 8.936, 4.912], [6.702, 0.0, 6.376], [6.702, 4.468, 6.376], [6.702, 8.936, 6.376], [2.234, 13.403, 6.376], [2.234, 4.468, 6.376], [2.234, 8.936, 6.376], [6.709, 11.145, 8.06], [6.637, 2.244, 8.056], [6.47, 6.702, 8.197], [2.328, 11.223, 8.183], [2.229, 2.233, 8.05], [2.258, 6.694, 8.115], [-0.033, 1.968, 9.687], [4.606, 11.312, 9.836], [-0.015, 6.729, 9.806], [0.019, 10.92, 9.853], [4.426, 2.327, 9.817], [4.312, 6.591, 10.166], [-0.261, 4.326, 10.598], [7.47, 13.002, 10.642], [4.764, 13.527, 11.709], [3.943, 4.314, 11.988], [1.522, 7.2, 12.503], [2.031, 13.116, 12.394], [6.692, 4.548, 12.728], [0.682, 10.431, 12.759], [3.392, 9.411, 12.7], [7.362, 0.897, 12.716], [1.318, 4.056, 12.891], [7.626, 8.276, 12.961], [4.763, 6.787, 13.305], [5.378, 2.276, 13.307], [6.477, 11.747, 13.614], [2.884, 1.719, 14.382], [8.348, 6.012, 14.642], [3.564, 11.819, 14.586], [0.174, 12.958, 14.624], [8.48, 2.61, 14.623], [5.441, 9.211, 14.828], [2.564, 5.445, 15.167], [2.277, 8.581, 15.349], [5.268, 4.084, 15.457], [5.968, 0.704, 15.424], [8.417, 9.914, 15.48], [4.627, 7.073, 16.504], [6.078, 11.566, 16.77], [1.61, 11.598, 16.7], [9.152, 7.218, 16.88], [3.024, 2.818, 16.833], [7.413, 2.82, 17.018], [0.822, 4.442, 17.473], [3.838, 13.458, 17.369], [6.939, 8.81, 17.604], [0.778, 1.036, 17.264], [3.853, 9.984, 17.468], [6.728, 5.536, 17.582], [8.307, 11.657, 18.576], [2.469, 7.197, 18.521], [5.22, 2.681, 18.719], [6.825, 0.496, 18.695], [0.958, 9.456, 18.626], [3.818, 4.932, 18.67], [8.313, 3.315, 19.705], [2.406, 12.285, 19.554], [5.361, 7.756, 19.623], [2.244, 2.102, 19.62], [5.317, 11.081, 19.607], [8.321, 6.578, 19.656], [0.111, 0.485, 20.629], [3.135, 9.427, 20.594], [6.054, 4.941, 20.652], [4.577, 0.481, 20.632], [7.594, 9.431, 20.6], [1.604, 4.93, 20.637], [6.78, 2.117, 21.696], [0.91, 11.123, 21.561], [3.815, 6.585, 21.601], [6.843, 12.222, 21.62], [0.896, 7.769, 21.538], [3.844, 3.282, 21.694], [5.339, 9.42, 22.57], [8.255, 4.901, 22.644], [2.403, 0.515, 22.63], [3.926, 11.698, 22.652], [6.763, 7.157, 22.615], [0.86, 2.7, 22.69], [5.339, 1.032, 23.827], [8.376, 9.996, 23.578], [2.333, 5.501, 23.686], [8.346, 13.325, 23.691], [2.374, 8.865, 23.588], [5.342, 4.41, 23.789]]}}], "notes_on_the_results": {"notes": ["in cell 1 the two interfaces together are rich in the semiconductor's anions, as the search could choose among a face's endings and add atoms; a real contact with fewer to draw on could have another barrier", "in its cell the two crystals have mixed, so the interface isn't abrupt: the barrier there is that of the mixed layer found, and not of the contact's own crystal and face, and the interface energy includes the heat of that reaction, as far as this thin cell and short search let it go", "the search could add or remove atoms at the chemical potentials given, as if from a reservoir, and the interface energy includes what that gained; had the two crystals been their only source, with pure elements left over or the alloy's proportions shifted, the same cells would give 0.56 J/m², or less if those elements reacted in turn", "along (001) this ordered alloy is a stack of pure planes, and the search tried only three of each face's four endings, so which parent compound's layer meets the contact, and a surplus of up to a plane, may come from that limit or from only a slight preference"]}, "run_times": ["structure search with the learned potential PET-MAD (186 atoms): 1,009 s on 16 vCPUs (AMD EPYC).", "r²SCAN relaxation in our DFT code (186 atoms): 465 s on 60 vCPUs (AMD EPYC).", "r²SCAN single point in our DFT code (186 atoms): 572 s on 60 vCPUs (AMD EPYC)."]}